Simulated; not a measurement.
{"formula": "Y2MgF8", "space_group": "C2/m", "property": "band gap", "method": {"name": "HSE06, without phonons or spin–orbit coupling, but for the values that name the coupling", "program": "dft"}, "notes": ["Coordinates of k are in the reciprocal axes of the conventional cell."], "caution": "The crystal's structure or ground state is in some doubt; see the notes after the results.", "values": {"band_gap_eV": 9.57, "gap_type": "direct", "valence_top_at": "Γ", "conduction_bottom_at": "Γ", "least_direct_gap_eV": 9.57, "band_gap_with_spin_orbit_eV": 9.57}, "structure": {"cell": {"a": 9.401, "b": 7.015, "c": 4.549, "beta": 108.85}, "sites": [["Y", "4i", 0.3238, 0, 0.6205], ["Mg", "2a", 0, 0, 0], ["F", "4i", 0.1328, 0, 0.7631], ["F", "4i", 0.4191, 0, 0.2003], ["F", "8j", 0.1432, 0.1909, 0.2663]], "relaxed_in": "r²SCAN", "starting_structure": "a calculated one from the Alexandria database"}, "ground_state": {"method": "r²SCAN", "program": "dft", "energy_above_hull_meV_per_atom": 41, "band_gap_eV": 8.19, "magnetic_order": "none"}, "notes_on_the_results": {"notes": ["The valence bands are as high at a point near k = (0, 0.5, 0), to within 0.01 eV.", "Spin–orbit coupling doesn't change the gap in r²SCAN on this structure, and so is taken not to change HSE06's.", "The remaining notes are on the crystal's structure and ground state.", "Learned potentials relaxed some other structures of this formula and put them higher, and DFT didn't calculate them, so one may still be lower."], "on_the_method": {"known_error": "In our tests on 19 halides to which it gave over 6 eV, HSE06 was 2 eV narrower than the measured gap on average."}}, "run_times": {"this_property": ["HSE06 single point with band energies (11 atoms, 36 k-points, bands at 8 k-points): 17 s on 16 vCPUs (AMD EPYC).", "r²SCAN+SOC single point with band energies (11 atoms, 75 k-points, with a search for the band edges over many further k-points): 9 s on 16 vCPUs (AMD EPYC).", "Together these used 6.9 vCPU-minutes.", "Of these, the runs added for a study of the band edges with spin–orbit coupling (methods run: r²SCAN+SOC) used 2.4 vCPU-minutes.", "A calculation may also rest on runs that weren't added for it."]}}